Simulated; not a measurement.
{"formula": "Sn2GeSe3", "space_group": "P3m1", "property": "spin–orbit splittings at the band edges", "method": {"name": "r²SCAN with spin–orbit coupling", "program": "dft", "known_error": "In our tests on 11 semiconductors with no atom heavier than tellurium, r²SCAN's split-off energies were typically 5% under the measured ones (in Carrier and Wei, arXiv:cond-mat/0403409), while its gaps are usually too narrow, and its spin splittings have had only one test against measurement (Sakano et al., arXiv:1205.3005)."}, "notes": ["The bands, and so the gap, were made self-consistent with spin–orbit coupling, with no atom moved.", "Coordinates of k are in the reciprocal axes of the conventional cell.", "The remaining notes are on the crystal's structure and ground state.", "The ground state's two gaps alone don't show whether spin–orbit coupling has inverted the bands.", "With spin–orbit coupling a gap in r²SCAN+rVV10 is usually too narrow, unless the bands are inverted, so it needn't be nearer the real one than the gap without."], "caution": "Some of these results are doubtful; see the notes after them.", "structure": {"cell": {"a": 4.112, "c": 10.496}, "sites": [["Sn", "1a", 0, 0, 0], ["Sn", "1b", "1/3", "2/3", 0.3492], ["Ge", "1c", "2/3", "1/3", 0.674], ["Se", "1a", 0, 0, 0.5475], ["Se", "1b", "1/3", "2/3", 0.8512], ["Se", "1c", "2/3", "1/3", 0.1997]], "relaxed_in": "r²SCAN+rVV10", "starting_structure": "a calculated one from the Open Quantum Materials Database"}, "values": {"r²SCAN_gap_without_the_coupling_eV": 0.28, "r²SCAN_gap_with_the_coupling_eV": 0.18, "valence_top_at": "near k = (0.03, 0.48, 0.5)", "conduction_bottom_at": "near k = (0.48, 0.04, 0.5)", "valence_spin_splitting_meV": 110, "conduction_spin_splitting_meV": 120}, "ground_state": {"method": "r²SCAN+rVV10", "program": "dft", "energy_above_hull_meV_per_atom": 58, "magnetic_order": "none"}, "notes_on_the_results": {"notes": ["In so narrow a gap the coupling may have inverted the bands, which this calculation doesn't check.", "Without the coupling, neither edge is a threefold level that lies clear of the other bands, so no split-off energy is given.", "Spins at the valence edge: the band's two branches lie 109 meV apart. The edge lies 0.053 Å⁻¹ from L, where time reversal makes them meet, and 57 meV higher than the band there. The mean of the two branches is higher at the edge too, and without the coupling the edge already lies 0.04 Å⁻¹ from L. So it has been moved by something besides the splitting, and no linear coefficient describes it. Close to L the band's branches part by 2αk, with α of 1.42 eV Å roughly along [3 2 −2], 0.81 along [0 1 0], and next to nothing at right angles to both, which doesn't count as the edge's.", "Spins at the conduction edge: the band's two branches lie 124 meV apart. The edge lies 0.068 Å⁻¹ from L, where time reversal makes them meet, and 158 meV lower than the band there. That is more than the splitting, so the edge has been moved by something else, and no linear coefficient describes it. Close to L the band's branches part by 2αk, with α of 1.89 eV Å along [2 1 −3], 0.99 along [0 1 0], and next to nothing at right angles to both, which doesn't count as the edge's.", "The remaining notes are on the crystal's structure and ground state.", "In r²SCAN+rVV10, a gap as narrow as this crystal's is often half the real one, or less."]}, "run_times": {"this_property": ["r²SCAN single point, 2 runs (6 atoms): 6 s (72 k-points) and 8 s (243 k-points) on 4 vCPUs (AMD EPYC).", "r²SCAN single point with band energies, 4 runs (6 atoms, 144 k-points): from 13 s (bands at 40 k-points) to 17 s (bands at 123 k-points) on 4 vCPUs (AMD EPYC), summing to 60 s.", "r²SCAN+SOC single point with band energies (6 atoms, 144 k-points, with a search for the band edges over many further k-points): 25 s on 16 vCPUs (AMD EPYC).", "Together these used 12 vCPU-minutes."]}}